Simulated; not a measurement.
{"material": "amorphous SiO₂/largely crystalline HfO₂ with an oxide layer of 50% V and 50% Y, at 3.6×10¹⁴ cations/cm²", "family": "thinner and thicker dipole layers between amorphous silica and largely crystalline hafnia", "design": {"dopant": "V", "codopant": "Y", "share": 50, "cations": 4}, "added_cations_1e14_per_cm2": {"V": 1.81, "Y": 1.81}, "method": "Learned potentials made this structure. NEP89 quenched the two films, and PET-MAD relaxed them, and then, with every mass set to 25 u, melted the middle of the stack at 5000 K, held it at 3200 K for 4.5 ps, cooled it to 1400 K in 9 ps and then to 100 K, and relaxed it. r²SCAN at 500 eV (PAW, Γ point, dipole correction) then relaxed it for up to 12 steps, towards 0.12 eV/Å. Atoms tagged 0 stayed where the potentials put them, and those tagged 2 moved as one body. The undoped stacks' and crystalline oxides' values were calculated beforehand in the DFT code, with the same PAW files. A threshold shift is the vacuum step of a blank, which is the same stack with a layer of HfO₂, less this stack's. The blank's layer has as many cations as this one. What HSE06 adds to the blank is taken from a blank with eight. No cell was tested for whether bonds still join the silica to the hafnia.", "check_against_measurements": "At this dose the method failed its check. With La, Al and Y, mean shifts from the blank were 0.165 V off, where predicting no shift gives 0.166, though the three came out in the measured order. From the stack with no layer, which wasn't the check's zero, they were 0.05 V off. The measured values were interpolated or scaled from other doses, and the other elements and quantities are unchecked at this one. No measured shift was compared for V. Measured with Y alone, in other stacks: −0.14 V for 0.1 nm of its oxide, and −0.22 V for 0.7 nm (Zheng et al., IEEE Transactions on Electron Devices, 2022).", "limits": "There is no silicon channel, gate metal or fixed charge, and the layer was put at the interface by hand. The potentials have no explicit long-range electrostatics. PET-MAD's energies favour large dipoles more than r²SCAN's do, so it probably exaggerates differences between layers. The slab's free faces can set its gap. The melt's height is fixed by an assumed volume for each oxide, which the added thickness mostly repeats.", "note": "This is one small glass. Its step scatters from glass to glass by 0.6 to 1.2 V, depending on the layer, so only the mean of many is a prediction. A state's shares are as the DFT code divides it among the atoms, and another division would give other shares.", "zero_of_the_shifts": "The blank only adds HfO₂ to HfO₂, which should shift nothing, yet its vacuum step lies 0.21 ± 0.05 V from that of the stack with no layer, for an unknown cause. So the zero of these shifts is unsure by about that much, and those from the blank were mostly more negative than the measured ones. This layer's mean shift is negative from the blank and positive from the stack with no layer, so the calculation doesn't show which way it moves a threshold.", "threshold_shift_of_all_cells_V": {"mean": -0.202, "standard_error": 0.075, "cells": 128, "mean_from_the_stack_with_no_layer": 0.011}, "r2SCAN": {"vacuum_step_hafnia_less_silica_eV": -0.324, "slab_gap_eV": 1.789, "highest_filled_state_shares": {"O": 0.95, "Si": 0.0, "Hf": 0.05, "Y": 0.0, "V": 0.0}, "lowest_empty_state_shares": {"O": 0.26, "Si": 0.02, "Hf": 0.01, "Y": 0.0, "V": 0.71}, "threshold_shift_V": -0.898, "largest_force_left_eV_per_angstrom": 0.079, "dopants": {"V": {"effective_coordination_number": 3.95, "oxygen_bond_angstrom": 1.737, "share_of_its_oxygens_on_Si": 0.44, "share_of_its_oxygens_on_Hf": 0.44}, "Y": {"effective_coordination_number": 5.09, "oxygen_bond_angstrom": 2.254, "share_of_its_oxygens_on_Si": 0.4, "share_of_its_oxygens_on_Hf": 0.7}}, "Si_O_Si_bridges": 43, "oxygens_on_one_Si": 10, "O_O_bonds": 0}, "structure_from_the_learned_potentials": {"cell_angstrom": [10.5, 10.5, 28.0], "elements": "O O Si O Si O Si O O O O Si O Si O O Si O O O O O O Si O O O O Si O O O Si Si Si O O Si O O Si O Si O O Si Si O O Si O Si Si O Si Si O O O O O O O O O O O Si O O Si Si Hf O O Hf O Hf Hf O O O O O O Hf O Hf O O O O O Hf Hf O Hf Hf O O Hf Hf O O Hf Hf Hf O O Hf O Hf O O O O O O Hf Hf O O O Hf O Hf O O O O O O O O O O O O Hf O O O Hf Hf O Y V O O O O O V Y O O", "tags": "111000110001001010101111110011110111101001001100010100001011100110110101222222112212222211212222122111211211212111222212121211211121111121121121111111111111", "positions_angstrom": [[3.134, 5.487, 14.845], [3.382, 5.778, 9.808], [1.008, 4.329, 12.51], [10.055, 2.446, 8.964], [4.059, 4.326, 6.014], [10.076, 6.903, 7.805], [2.256, 6.523, 10.665], [8.303, 1.415, 14.562], [9.13, 8.247, 5.927], [6.52, 6.773, 7.768], [8.006, 0.011, 5.859], [3.076, 9.15, 11.314], [5.602, 4.932, 5.948], [1.937, 6.441, 5.706], [1.254, 7.39, 9.742], [5.473, 0.71, 6.596], [5.98, 8.592, 11.454], [7.048, 4.171, 8.001], [7.24, 9.588, 11.556], [9.766, 10.467, 7.712], [9.061, 0.244, 10.127], [5.613, 8.147, 9.931], [3.114, 9.672, 9.779], [3.129, 0.775, 9.448], [4.706, 3.596, 9.38], [9.842, 8.882, 11.859], [3.003, 5.303, 5.168], [2.064, 6.485, 7.331], [9.904, 1.103, 14.92], [6.418, 7.272, 12.245], [1.883, 3.758, 9.367], [4.605, 9.369, 12.029], [3.913, 1.186, 6.44], [8.668, 9.303, 10.8], [6.292, 3.947, 9.496], [4.56, 3.112, 12.093], [4.878, 3.559, 14.753], [9.46, 9.825, 6.222], [6.361, 5.338, 10.35], [7.665, 1.368, 8.053], [1.809, 9.397, 5.963], [8.219, 8.111, 9.713], [6.841, 5.403, 6.945], [6.835, 9.361, 7.972], [1.121, 8.268, 13.989], [0.839, 2.681, 9.979], [6.793, 7.977, 8.827], [0.389, 10.054, 5.438], [3.007, 0.001, 5.731], [5.439, 1.945, 11.334], [3.948, 2.685, 5.722], [3.341, 4.376, 9.037], [1.074, 7.456, 8.166], [0.328, 6.162, 5.401], [9.141, 1.09, 8.728], [9.542, 6.713, 6.279], [1.81, 9.811, 12.023], [3.537, 4.511, 7.494], [4.454, 1.202, 10.282], [5.818, 1.035, 12.601], [1.405, 5.57, 11.589], [3.166, 1.264, 7.886], [1.465, 8.93, 7.526], [0.323, 3.218, 11.46], [3.045, 7.57, 11.567], [2.218, 7.992, 5.201], [10.454, 0.168, 13.701], [6.289, 5.678, 11.965], [8.254, 5.712, 6.166], [1.738, 1.344, 10.074], [6.946, 0.243, 7.102], [0.527, 9.355, 12.941], [9.837, 8.767, 22.395], [2.834, 2.27, 20.826], [8.082, 4.674, 22.822], [8.086, 0.86, 21.306], [9.832, 2.272, 20.823], [4.584, 0.86, 21.31], [4.522, 4.908, 16.416], [8.148, 0.97, 19.264], [2.834, 7.518, 20.81], [1.085, 9.912, 22.827], [1.015, 0.97, 19.137], [8.088, 9.916, 22.828], [9.836, 4.99, 21.007], [6.336, 8.769, 22.399], [6.334, 10.244, 21.017], [1.087, 6.105, 21.29], [7.396, 4.794, 12.632], [8.296, 2.402, 17.125], [4.582, 9.915, 22.832], [1.104, 6.664, 16.506], [9.84, 7.518, 20.807], [2.836, 3.523, 22.408], [6.335, 3.526, 22.403], [8.083, 2.23, 22.779], [2.711, 2.315, 18.565], [9.834, 3.524, 22.405], [9.837, 10.244, 21.011], [3.249, 0.889, 13.55], [4.737, 9.821, 16.804], [7.771, 4.631, 17.315], [4.587, 2.228, 22.783], [7.513, 3.992, 15.344], [6.169, 7.414, 18.487], [1.086, 0.859, 21.305], [9.575, 2.368, 18.727], [0.26, 8.692, 18.283], [1.085, 7.469, 22.765], [10.17, 6.84, 18.231], [1.086, 4.668, 22.823], [2.467, 7.47, 15.318], [5.87, 3.399, 17.294], [6.279, 8.619, 16.949], [6.335, 4.991, 21.002], [8.088, 7.476, 22.761], [6.331, 2.271, 20.823], [2.837, 4.988, 21.009], [2.988, 7.439, 18.588], [8.086, 6.109, 21.288], [3.817, 6.772, 16.847], [4.587, 4.672, 22.824], [8.119, 6.585, 18.822], [2.835, 8.766, 22.398], [0.764, 3.144, 17.937], [6.765, 2.076, 15.772], [1.081, 2.225, 22.78], [4.552, 6.265, 19.189], [1.274, 6.212, 19.168], [6.188, 0.759, 17.308], [6.337, 7.521, 20.809], [5.33, 0.735, 15.135], [3.098, 3.906, 17.317], [4.463, 8.847, 18.688], [2.906, 0.874, 17.233], [2.314, 3.653, 13.198], [4.589, 7.475, 22.761], [2.56, 8.87, 16.926], [6.478, 2.087, 18.778], [2.835, 10.243, 21.014], [9.621, 5.241, 16.977], [4.547, 1.586, 19.227], [4.586, 6.107, 21.288], [1.151, 10.251, 17.499], [8.059, 3.718, 19.132], [8.751, 3.591, 13.668], [4.011, 4.121, 13.383], [10.223, 0.347, 16.315], [6.233, 5.907, 17.084], [4.085, 9.086, 14.804], [6.683, 2.674, 10.494], [4.777, 5.501, 12.665], [4.568, 0.062, 13.734], [0.998, 4.359, 16.054], [0.039, 4.826, 13.673], [0.032, 2.588, 14.935]]}, "structure_after_r2SCAN": {"cell_angstrom": [10.5, 10.5, 28.0], "elements": "O O Si O Si O Si O O O O Si O Si O O Si O O O O O O Si O O O O Si O O O Si Si Si O O Si O O Si O Si O O Si Si O O Si O Si Si O Si Si O O O O O O O O O O O Si O O Si Si Hf O O Hf O Hf Hf O O O O O O Hf O Hf O O O O O Hf Hf O Hf Hf O O Hf Hf O O Hf Hf Hf O O Hf O Hf O O O O O O Hf Hf O O O Hf O Hf O O O O O O O O O O O O Hf O O O Hf Hf O Y V O O O O O V Y O O", "tags": "111000110001001010101111110011110111101001001100010100001011100110110101222222112212222211212222122111211211212111222212121211211121111121121121111111111111", "positions_angstrom": [[3.157, 5.409, 14.653], [3.402, 5.775, 9.786], [1.02, 4.28, 12.493], [10.055, 2.446, 8.964], [4.059, 4.326, 6.014], [10.076, 6.903, 7.805], [2.28, 6.502, 10.66], [8.243, 1.355, 14.386], [9.13, 8.247, 5.927], [6.52, 6.773, 7.768], [8.006, 0.011, 5.859], [3.043, 9.138, 11.253], [5.602, 4.932, 5.948], [1.937, 6.441, 5.706], [1.254, 7.352, 9.742], [5.473, 0.71, 6.596], [5.937, 8.631, 11.405], [7.048, 4.171, 8.001], [7.186, 9.644, 11.48], [9.766, 10.467, 7.712], [9.066, 0.243, 10.12], [5.582, 8.154, 9.89], [3.106, 9.663, 9.72], [3.135, 0.772, 9.441], [4.715, 3.577, 9.344], [9.765, 8.831, 11.828], [3.003, 5.303, 5.168], [2.064, 6.485, 7.331], [9.824, 1.055, 14.803], [6.401, 7.328, 12.202], [1.888, 3.755, 9.351], [4.562, 9.408, 11.949], [3.913, 1.186, 6.44], [8.626, 9.309, 10.777], [6.29, 3.953, 9.497], [4.487, 3.154, 11.998], [4.884, 3.499, 14.632], [9.46, 9.825, 6.222], [6.34, 5.363, 10.313], [7.665, 1.368, 8.053], [1.809, 9.397, 5.963], [8.205, 8.103, 9.703], [6.841, 5.403, 6.945], [6.835, 9.361, 7.972], [1.078, 8.226, 13.89], [0.844, 2.677, 9.963], [6.793, 7.977, 8.827], [0.389, 10.054, 5.438], [3.007, 0.001, 5.731], [5.397, 1.98, 11.326], [3.948, 2.685, 5.722], [3.351, 4.366, 9.035], [1.074, 7.456, 8.166], [0.328, 6.162, 5.401], [9.141, 1.09, 8.728], [9.542, 6.713, 6.279], [1.722, 9.748, 11.894], [3.537, 4.511, 7.494], [4.47, 1.185, 10.25], [5.759, 1.078, 12.607], [1.487, 5.525, 11.606], [3.166, 1.264, 7.886], [1.465, 8.93, 7.526], [0.3, 3.218, 11.423], [3.067, 7.565, 11.543], [2.218, 7.992, 5.201], [10.425, 0.124, 13.616], [6.303, 5.728, 11.928], [8.254, 5.712, 6.166], [1.748, 1.345, 10.069], [6.946, 0.243, 7.102], [0.473, 9.311, 12.859], [9.808, 8.578, 22.18], [2.804, 2.08, 20.611], [8.053, 4.484, 22.606], [8.056, 0.67, 21.091], [9.802, 2.083, 20.608], [4.555, 0.67, 21.094], [4.516, 4.804, 16.313], [8.122, 0.794, 19.042], [2.804, 7.328, 20.594], [1.056, 9.722, 22.612], [0.993, 0.8, 18.932], [8.059, 9.727, 22.612], [9.806, 4.801, 20.792], [6.306, 8.579, 22.184], [6.304, 10.055, 20.802], [1.057, 5.916, 21.074], [7.474, 4.898, 12.549], [8.225, 2.318, 16.94], [4.552, 9.726, 22.617], [1.072, 6.564, 16.326], [9.811, 7.329, 20.592], [2.806, 3.334, 22.192], [6.305, 3.337, 22.188], [8.054, 2.041, 22.564], [2.674, 2.166, 18.383], [9.804, 3.335, 22.19], [9.807, 10.055, 20.796], [3.094, 0.808, 13.4], [4.705, 9.742, 16.678], [7.753, 4.524, 17.181], [4.557, 2.039, 22.568], [7.465, 3.922, 15.19], [6.12, 7.298, 18.307], [1.056, 0.669, 21.09], [9.535, 2.186, 18.515], [0.273, 8.557, 18.111], [1.056, 7.28, 22.55], [10.124, 6.722, 18.097], [1.056, 4.478, 22.608], [2.432, 7.39, 15.178], [5.836, 3.308, 17.157], [6.223, 8.518, 16.776], [6.306, 4.802, 20.786], [8.058, 7.286, 22.546], [6.301, 2.081, 20.607], [2.808, 4.799, 20.794], [2.936, 7.306, 18.409], [8.056, 5.919, 21.072], [3.769, 6.658, 16.667], [4.557, 4.483, 22.608], [8.07, 6.425, 18.648], [2.805, 8.577, 22.182], [0.74, 2.984, 17.766], [6.696, 2.012, 15.572], [1.051, 2.035, 22.565], [4.51, 6.107, 18.968], [1.244, 6.05, 18.958], [6.217, 0.633, 17.08], [6.308, 7.332, 20.594], [5.078, 0.814, 15.083], [3.076, 3.783, 17.171], [4.414, 8.717, 18.524], [2.829, 0.756, 17.021], [2.292, 3.547, 13.17], [4.559, 7.285, 22.546], [2.532, 8.758, 16.749], [6.456, 1.932, 18.572], [2.806, 10.053, 20.798], [9.615, 5.106, 16.856], [4.52, 1.375, 18.99], [4.556, 5.918, 21.073], [1.101, 10.129, 17.291], [8.055, 3.56, 18.969], [8.739, 3.582, 13.549], [3.974, 4.158, 13.349], [10.109, 0.314, 16.219], [6.215, 5.811, 16.907], [4.062, 9.05, 14.663], [6.678, 2.69, 10.504], [4.813, 5.511, 12.623], [4.456, 0.068, 13.668], [0.975, 4.248, 15.944], [0.038, 4.802, 13.632], [-0.032, 2.529, 14.815]]}, "run_times": ["melt and quench of 2 cells with the learned potential PET-MAD, 64 runs (156 atoms): 1,928 to 7,287 s each on 4 vCPUs (AMD EPYC, Intel Xeon).", "r²SCAN relaxation, 128 runs (156 atoms): 80 to 894 s each on 16 vCPUs (AMD EPYC, Intel Xeon).", "HSE06 single point, 4 runs (156 atoms): 507 to 569 s each on 16 vCPUs (AMD EPYC)."]}